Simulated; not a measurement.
{"formula": "ZrFe6Ge4", "space_group": "R-3m", "property": "vacancy", "of": {"defect": "Ge vacancy", "site": ["Ge", "6c", 0, 0, 0.131], "charge": 0}, "method": {"name": "r²SCAN supercell, relaxed in a fixed cell", "program": "dft", "known_error": "In 25 pure metals the vacancy's energy was 0.3 eV from the measured one on average and up to 1.1 eV off; no alloy or metallic compound was checked, and of magnetic compounds only two oxides, whose O vacancies were 0.3 and 0.9 eV too high."}, "notes": ["It is in an antiferromagnetic supercell of 88 atoms that repeats every 10.2 Å.", "In the compound the chemical potential of Ge is at most its element's, and wherever it is lower, the vacancy costs less by as much.", "An element's sites are numbered in the order in which the structure lists them.", "The remaining notes are on the crystal's structure and ground state.", "r²SCAN puts the magnetic metals Cr, Fe and Co too low in energy beside many of their compounds, so one that has been made can seem unstable, most of all where that element is among its competing phases.", "r²SCAN can give a metal moments that are too large, or that the real one lacks, and can choose the wrong order."], "structure": {"cell": {"a": 5.095, "c": 20.052}, "sites": [["Zr", "3a", 0, 0, 0], ["Fe", "18h", 0.1632, 0.8368, 0.4366], ["Ge", "6c", 0, 0, 0.131], ["Ge", "6c", 0, 0, 0.3329]], "relaxed_in": "r²SCAN", "starting_structure": "a calculated one from the Materials Cloud three-dimensional crystals database, as copied in the data set Massive Atomic Diversity"}, "values": {"formation_energy_with_its_atom_put_in_its_element_eV": 1.69, "the_same_with_no_atom_moved_eV": 2.17, "element_as": "Ge (space group Fd-3m)", "change_of_net_moment_muB": 0.4}, "ground_state": {"method": "r²SCAN", "program": "dft", "energy_above_hull_meV_per_atom": 4, "magnetic_order": "antiferromagnetic"}, "notes_on_the_results": {"notes": ["Of the sites that DFT relaxed, the cheapest is Ge1.", "Relaxing moves the nearest atoms: 9 Fe by 0.02 to 0.18 Å inwards; 1 Zr by 0.33 Å inwards.", "A learned potential (PET-OMat) gave DFT its first guesses, and found no other low minimum by pushing the atoms around this vacancy. From the undistorted crystal, DFT reached the same energy. Also relaxed: Ge2, 0.06 eV higher (its largest move is Ge's 0.13 Å)."]}, "run_times": {"this_property": ["The learned potential PET-OMat, relaxations of a supercell with a vacancy (87 atoms, 2 defect positions): 48 s on 16 vCPUs (AMD EPYC).", "r²SCAN relaxation in a fixed cell, 4 runs (16 k-points, spin-polarised): from 52 s (88 atoms, 4 steps) to 2.3 min (87 atoms, 7 steps) on 16 vCPUs (AMD EPYC), summing to 6.0 min.", "r²SCAN single point, 5 runs (spin-polarised): from 57 s (87 atoms, 16 k-points) to 8.4 min (87 atoms, 196 k-points) on 16 vCPUs (AMD EPYC), summing to 19 min.", "r²SCAN single point (22 atoms, 64 k-points, spin-polarised): 27 s on 4 vCPUs (AMD EPYC).", "Together these used 7.0 vCPU-hours.", "Its runs, timed or not, include those on the perfect crystal, but not any shared ones behind its element's energy."]}}